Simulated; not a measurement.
{"formula": "CaGdCuS3", "space_group": "Cmcm", "property": "refractive index and optical absorption", "method": {"name": "r²SCAN by independent particles, moved to HSE06's gap, without excitons, local fields, phonons or spin–orbit coupling", "program": "dft", "known_error": "We have no test on magnets, and in our tests on 54 other crystals with direct gaps over 1.2 eV, it missed the refractive index measured below the gap by 3% on average."}, "notes": ["In a magnet one shift for all transitions is crude, and those within an ion's own shell, which colour many such crystals, are missing. r²SCAN misplaces the f levels of Gd, so the transitions from or to them are unreliable.", "The onsets share the error of HSE06's gap. In our tests on 80 compounds of Cu or Ag, HSE06 missed the measured gap by 0.35 eV on average, and was usually too narrow.", "Coordinates of k are in the reciprocal axes of the conventional cell.", "The remaining notes are on the crystal's structure and ground state.", "The gap in r²SCAN is typically 20 to 30% too narrow, by our tests.", "r²SCAN can choose the wrong magnetic order, or give one to a crystal that really has none."], "caution": "The crystal's structure or ground state is in some doubt; see the notes after the results.", "structure": {"cell": {"a": 3.865, "b": 12.571, "c": 10.37}, "sites": [["Ca", "4c", 0, 0.2461, 0.25], ["Gd", "4a", 0, 0, 0], ["Cu", "4c", 0, 0.5231, 0.25], ["S", "4c", 0, 0.9145, 0.25], ["S", "8f", 0, 0.3591, 0.5791]], "relaxed_in": "r²SCAN", "starting_structure": "a calculated one from the Alexandria database"}, "values": {"refractive_index_at_long_wavelengths": 2.48, "electronic_permittivity": 6.17, "refractive_index_at_589_nm": 2.65, "refractive_index_at_589_nm_by_polarisation": {"along a": 2.69, "along b": 2.6, "along c": 2.67}, "birefringence_at_long_wavelengths": 0.081, "birefringence_at_589_nm": 0.088, "abbe_number": null, "onset_of_direct_absorption_at_1_per_μm_eV": 2.73, "onset_above_band_gap_eV": 0.62, "onset_of_direct_absorption_at_10_per_μm_eV": 3.49, "direct_absorption_at_589_nm_per_μm": 0, "efficiency_of_an_ideal_solar_cell_0.5_μm_thick_by_direct_absorption_percent": 7.4}, "ground_state": {"method": "r²SCAN", "program": "dft", "energy_above_hull_meV_per_atom": 8, "magnetic_order": "antiferromagnetic", "kind_of_order_is_decided_in_this_method": false}, "notes_on_the_results": {"notes": ["Every transition is moved up by 0.73 eV, which makes the least direct gap 2.40 eV, as in HSE06. The band gap in HSE06 is 2.12 eV, and without phonons nothing is absorbed between the two.", "The transition across r²SCAN's least direct gap, at the zone-boundary point k = (0, 1, 0), is forbidden or nearly so: its Kane energy 2|p|²/m is under 0.01 eV. The first transition at that point whose mean Kane energy is 1 eV or more lies 1.70 eV higher.", "Direct absorption that is under 1 per μm, but can still matter in a thick piece, begins at the least direct gap of 2.40 eV.", "Some polarisation reaches 1 per μm at 2.63 eV, and at 2.89 eV all of them do, a spread of 0.26 eV. By axis, it is first reached at 2.63 eV along a, 2.74 eV along b and 2.89 eV along c.", "Up to 9 eV, the mean ε₂, smoothed by 0.1 eV, has peaks of 9.1 at 4.5 eV and 7.4 at 8.1 eV.", "The mean index rises by 0.1696 from 656 to 486 nm, for an Abbe number of 9.7, which doesn't count, since the crystal absorbs at or near those wavelengths.", "Sunlight (AM1.5G) offers 12.2 mA/cm² above the band gap of 2.12 eV, of which a film 500 nm thick on a mirror, with no reflection at its front, absorbs 4.5 by direct transitions. With only the radiative loss of a perfect absorber with that gap, a film's efficiency would be 7.4%.", "The remaining notes are on the crystal's structure and ground state.", "The magnetic order is undecided, since the lowest states are too close to rank with confidence.", "The gap depends on the order: in r²SCAN and on the same k-points, another state, with a net moment of 7.0 μB per formula unit, has a gap that is 0.23 eV narrower."]}, "run_times": {"this_property": ["HSE06 single point with band energies (12 atoms, 24 k-points, bands at 2 k-points, spin-polarised): 43 s on 16 vCPUs (Intel Xeon).", "r²SCAN single point with independent-particle optics (12 atoms, 180 k-points, 90-point k-mesh for the optics, 148 bands, k·p interpolation between the k-points, spin-polarised): 72 s on 16 vCPUs (Intel Xeon).", "r²SCAN single point with independent-particle optics (12 atoms, 180 k-points, 1 k-point for the optics, 54 empty bands, spin-polarised): 49 s on 16 vCPUs (Intel Xeon).", "Together these used 44 vCPU-minutes."]}}